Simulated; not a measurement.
{"formula": "YPd14Sn", "space_group": "P4/mmm", "property": "relaxed structure and formation energy", "method": {"name": "r²SCAN", "program": "dft", "known_error": "On alloys and other crystals with few anions or none in our tests, it missed measured formation enthalpies by 0.05 eV per atom and volumes by 1.5% on average. Its competing phases and elements may have used any of our builds. Put on one zero, their energies agreed within 0.13 meV per atom in nine of ten, but about one magnetic run in fifty ended in another state."}, "notes": ["A learned potential took the relaxation's first steps, and DFT finished it. No distortion of lower symmetry was looked for, except any that an order of spins or orbitals brings, so the crystal may be unstable against one.", "The values with spin–orbit coupling rest on a further run, with no atom moved. All the others leave it out.", "The hull is built from a list of measured and predicted phases of these elements, in the same method. Most of those were relaxed by a learned potential and then loosely by DFT, which in a few left the potential's cell as it was.", "In our tests the cohesive energies of 22 transition metals missed by 0.4 eV per atom on average, and a compound carries its elements' errors in proportion.", "The states at the Fermi level are averaged over about 0.1 eV.", "A label such as Pd1 counts that element's sites, in the structure's order.", "The formation energy is relative to hcp Y (ferromagnetic in r²SCAN, unlike the real metal; the moments lower that metal by about 40 meV per Y atom), fcc Pd (ferromagnetic in r²SCAN, unlike the real metal; the moments lower that metal by about 10 meV per Pd atom) and grey Sn.", "Our list of phases has no other structure of this formula, so none was compared.", "r²SCAN puts grey tin, the reference for Sn, about 0.1 eV per atom too far below white tin, the metal (against the real difference in Mehl et al., arXiv:2010.07168). So a metal's formation energy can be about 0.1 eV too high for each Sn atom, as our fit to measured intermetallics also finds, with a wide scatter. That changes its energy above the hull only where elemental Sn is a competing phase."], "structure": {"cell": {"a": 5.644, "c": 7.904}, "sites": [["Y", "1a", 0, 0, 0], ["Pd", "1b", 0, 0, 0.5], ["Pd", "1d", 0.5, 0.5, 0.5], ["Pd", "2e", 0, 0.5, 0.5], ["Pd", "2f", 0, 0.5, 0], ["Pd", "8r", 0.2523, 0.2523, 0.2548], ["Sn", "1c", 0.5, 0.5, 0]], "relaxed_in": "r²SCAN", "before_relaxation": {"source": "a calculated one from the Alexandria database", "space_group": "P4/mmm", "cell": {"a": 5.732, "c": 7.901}, "sites": [["Y", "1a", 0, 0, 0], ["Pd", "1b", 0, 0, 0.5], ["Pd", "1d", 0.5, 0.5, 0.5], ["Pd", "2e", 0, 0.5, 0.5], ["Pd", "2f", 0, 0.5, 0], ["Pd", "8r", 0.2525, 0.2525, 0.255], ["Sn", "1c", 0.5, 0.5, 0]]}}, "values": {"formation_energy_eV_per_atom": -0.336, "energy_above_hull_meV_per_atom": 25, "cohesive_energy_eV_per_atom": 4.38, "band_gap_eV": 0.0, "states_at_fermi_level_per_eV_per_atom": 0.96, "unenhanced_sommerfeld_coefficient_mJ_per_K2_per_mol_of_atoms": 2.27, "density_g_per_cm3": 11.19, "volume_Å3_per_atom": 15.74, "magnetic_order": "none", "formation_energy_with_spin_orbit_eV_per_atom": -0.334, "band_gap_with_spin_orbit_eV": 0.0, "states_at_fermi_level_with_spin_orbit_per_eV_per_atom": 0.95, "dimensions_of_bonding": 3, "is_polar": false, "nearest_neighbours_Å": {"Pd–Pd": 2.77, "Pd–Sn": 2.82, "Y–Pd": 2.82}, "neighbours": {"Y": "12 Pd (4 at 2.82 and 8 at 2.85 Å) [cuboctahedron]", "Pd1, Pd2 and Pd3": "12 Pd at 2.77 to 2.82 Å [cuboctahedron]", "Pd4": "2 Y at 2.82 Å, 2 Sn at 2.82 Å and 8 Pd at 2.84 Å [cuboctahedron]", "Pd5": "10 Pd at 2.77 to 2.85 Å, 1 Sn at 2.82 Å and 1 Y at 2.85 Å [cuboctahedron]", "Sn": "12 Pd at 2.82 Å [cuboctahedron]"}, "shortest_distances_of_other_pairs_Å": {"Y–Sn": 3.99}, "lowest_mixture_of_other_formulas": [{"formula": "YPd7", "space_group": "Fm-3m", "share_of_atoms": 0.5, "formation_energy_eV_per_atom": -0.448, "structure_is_by_analogy": true}, {"formula": "Pd13Sn2", "space_group": "P-1", "share_of_atoms": 0.469, "formation_energy_eV_per_atom": -0.291, "structure_is_from": "OQMD"}, {"formula": "Pd", "share_of_atoms": 0.031}], "energy_above_that_mixture_meV_per_atom": 25}, "notes_on_the_results": {"notes": ["No lower state came from starting with parallel or opposed spins."]}, "run_times": {"relaxation_and_ground_state": ["The learned potential PET-MAD, first guess at the structure, which DFT may not use (16 atoms): 9 s on 4 vCPUs (AMD EPYC).", "r²SCAN single point, 16 runs (16 atoms): from 23 s (36 k-points, spin-polarised) to 98 s (150 k-points, spin-polarised, light settings) on 4 vCPUs (Intel Xeon), summing to 11 min.", "r²SCAN single point, 4 runs (16 atoms): from 6 s to 33 s (both of those: 150 k-points, spin-polarised, light settings) on 16 vCPUs, summing to 86 s.", "r²SCAN relaxation (16 atoms, 150 k-points, 7 steps): 21 s on 16 vCPUs (Intel Xeon).", "r²SCAN single point with band energies (16 atoms, 245 k-points, bands at 108 k-points): 9 s on 16 vCPUs (AMD EPYC).", "r²SCAN single point with density of states (16 atoms, 72 k-points, 576-point k-mesh for the density of states): 10 s on 16 vCPUs (AMD EPYC).", "r²SCAN+SOC single point with density of states (16 atoms, 72 k-points, 576-point k-mesh for the density of states): 20 s on 16 vCPUs (AMD EPYC).", "Together these used 83 vCPU-minutes."]}}